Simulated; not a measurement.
{"formula": "Ca2ZnN2", "space_group": "I4/mmm", "property": "point defect", "of": {"defect": "interstitial Ca"}, "method": {"name": "HSE06 supercell at one k-point, with the atoms held where r²SCAN left them after a search in PBEsol, and corrected for its size", "program": "VASP 6.6.1, with our DFT code for the band gap and the permittivities, and pydefect 0.10.1 for the correction", "known_error": "This sort of defect wasn't checked systematically, but donors' levels deeper than 0.1 eV were 0.3 eV from measured ones on average, and anion vacancies' 0.5 eV."}, "notes": ["Charges from +2 to 0 were calculated, in a supercell of 60 atoms whose images lie 10.1 Å apart. There, at one mean-value k-point, away from Γ, VASP relaxed seven defect structures with PBEsol, and then, with r²SCAN, the best at each charge that the defect held. A relaxation stops, often at its first step in the second functional, once it is predicted to gain under 4 meV more in the first or 8 meV in the second, and that gain is counted. One that runs out of steps may have up to 50 meV left. The size correction (after Kumagai and Oba) uses a static permittivity of 14.0 to 14.1 by axis.", "Only its likeliest places were calculated, so a lower one may have been missed. Only the nearest neighbours are listed, so longer bonds may be left out."], "caution": "Some of these results are doubtful; see the notes after them.", "values": {"host_band_gap_eV": 1.65, "stable_charges": [2, 1, 0], "further_charges_may_be_stable": true, "transition_levels": [{"charges": "+2/+1", "above_valence_band_eV": 0.7, "below_conduction_band_eV": 0.95}, {"charges": "+1/0", "above_valence_band_eV": null, "below_conduction_band_eV": null}]}, "structure": {"cell": {"a": 3.571, "c": 12.503}, "sites": [["Ca", "4e", 0, 0, 0.3369], ["Zn", "2a", 0, 0, 0], ["N", "4e", 0, 0, 0.1456]], "relaxed_in": "r²SCAN", "starting_structure": "a measured one from the Crystallography Open Database"}, "ground_state": {"method": "r²SCAN", "program": "our DFT code", "energy_above_hull_meV_per_atom": 0, "magnetic_order": "none"}, "notes_on_the_results": {"notes": ["VASP then ran HSE06 on three of the defect's structures and on the perfect cell, with the atoms held. Those are the states that were stable in r²SCAN or might become so, and the hybrid hasn't tested any other charge. The valence-band top is the perfect cell's highest level, moved by r²SCAN's step from its k-point to the true top, and the gap of 1.6 eV is HSE06's by our DFT code.", "A carrier is widely spread in the hybrid. In so small a cell its exchange with itself and the size correction then make its level too deep, so that isn't settled.", "As the Fermi level rises through the gap, the defect's charge goes from +2 to +1, then 0. (+2/+1) lies 0.70 eV above the valence-band top and 0.95 eV below the conduction-band bottom. (+1/0) isn't settled, and came out 1.23 eV above the valence-band top and 0.42 eV below the conduction-band bottom. No negative state was found to be stable in the gap.", "Counting from the valence-band top, the study from r²SCAN's energies, in the same gap, has (+2/+1) at 0.68 eV; (+1/0) at 1.47 eV.", "At a charge of +2, it has 4 N at 2.47 Å, 2 Zn at 2.54 Å and 2 Ca at 2.70 Å. At a charge of +1, with one unpaired electron, it has 4 N at 2.32 to 2.71 Å, 2 Zn at 2.53 to 2.63 Å and 2 Ca at 2.65 Å, and one Zn atom has moved 0.9 Å away from it. At a charge of 0, it has 4 N at 2.30 to 2.66 Å, 2 Zn at 2.59 to 2.64 Å and 2 Ca at 2.65 Å, and one Zn atom has moved 0.9 Å away from it.", "At a charge of 0 a carrier has a wide orbital, which in so small a cell gains up to 0.14 eV too much by exchange with itself, so it may be bound that much less.", "No run was made at a negative charge, since the search stops where PBEsol shows no level of the defect's own for more electrons, so such a state isn't ruled out.", "The remaining notes are on the crystal's structure and ground state.", "At its size, the gap in r²SCAN is typically 20 to 40% too narrow, by our tests, and can be under half the real one."]}, "run_times": {"this_property": ["Our DFT code, r²SCAN single point (5 atoms, 147 k-points): 5 s on 4 vCPUs (AMD EPYC).", "Our DFT code, HSE06 single point with band energies (5 atoms, 243 k-points, bands at 4 k-points): 34 s on 16 vCPUs (AMD EPYC).", "Our DFT code, r²SCAN single point with band energies (5 atoms, 243 k-points, bands at 4 k-points): 5 s on 4 vCPUs (AMD EPYC).", "Our DFT code, r²SCAN DFPT Γ-point phonons, permittivity and Born charges with their ground state (5 atoms, 288 k-points, further k-points of its own for the field's response): 30 s on 4 vCPUs (Intel Xeon 6975P-C).", "pydefect, finite-size charge corrections, 9 runs: 2 to 3 s each on 4 vCPUs, summing to 20 s.", "Its runs, timed or not, include those on the perfect crystal, and the semilocal search for the defect's structures."]}}